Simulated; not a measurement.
{"formula": "SrZnTeO5", "space_group": "C2/c", "property": "orbital make-up of the electronic states", "method": {"name": "r²SCAN, with Löwdin's projections of the states", "program": "our DFT code", "known_error": "In our tests on 61 crystals, our DFT code and VASP agreed within 0.05 eV on a centre and 1 point on a share nine times in ten, but another choice of orbitals often changes a share by 10 to 60% of itself, and typically moves a centre by 0.1 eV, or by 0.3 for an early metal's d and 0.7 for a metal's p."}, "notes": ["Our DFT code projects the states on free atoms' orbitals, made orthogonal by Löwdin's method, and our own script averages over energy, so counts and shares are approximate.", "A shell's centre is the mean energy of the middle 80% of its filled states, over all its element's atoms, and its marks are the means around their 10% and 90% points. Its count includes its share of the bonds, so a formally empty shell has one too.", "What a shell has below the lowest energy that is counted, as in the 2s bands of N, O and F, is left out, so its count can be short.", "In our tests against measurement (in arXiv:1505.05245 and arXiv:2007.11150), r²SCAN put the d states of Zn and Cd 1.6 to 3.2 eV too high.", "Energies are from the valence-band top, and states are counted down to −12 eV, or −17 for Zn 3d and Te 5s. A shell may have gaps between its marks, so its centre is a mean and needn't be a level. Weight in a distant band can pull a mark far out, and the centre too.", "The shares of the highest filled and the lowest empty state are means over any states that are degenerate with them. Those within 0.3 eV can differ, since a flatter band nearby can outweigh that state.", "The empty d shell of Sr is projected on for the shares, and not for the counts.", "The d shell of Sr is wide enough to take in part of the neighbours' states, so its weight in the filled states can be too high.", "These states are calculated without spin–orbit coupling, which would split Te 5p.", "The remaining notes are on the crystal's structure and ground state.", "The gap of an oxide of Zn, Cd, In or tetravalent Sn in r²SCAN is often half the real one."], "caution": "Some of these results are doubtful; see the notes after them.", "values": {"filled_shells": {"Zn 3d": {"electrons_per_atom": 9.9, "centre_eV": -4.07, "lower_mark_eV": -5.2, "upper_mark_eV": -1.7}, "Te 5s": {"electrons_per_atom": 0.7, "centre_eV": -9.59, "lower_mark_eV": -10.5, "upper_mark_eV": -6.0}, "Te 5p": {"electrons_per_atom": 1.2, "centre_eV": -5.42, "lower_mark_eV": -7.6, "upper_mark_eV": -2.9}, "O 2p": {"electrons_per_atom": 5.2, "centre_eV": -2.25, "lower_mark_eV": -5.8, "upper_mark_eV": -0.5}}, "shares_within_0.3_eV_of_the_valence_band_top_percent": {"O 2p": 89, "Zn 3d": 8, "Sr 4d": 1, "the rest": 2}, "shares_within_0.3_eV_of_the_conduction_band_bottom_percent": {"O 2p": 31, "Te 5s": 22, "Sr 4d": 1, "the rest": 46}, "shares_of_the_highest_filled_state_percent": {"O 2p": 91, "Zn 3d": 7, "Sr 4d": 1, "the rest": 1}, "shares_of_the_lowest_empty_state_percent": {"O 2p": 27, "Te 5s": 22, "Sr 4d": 1, "the rest": 50}}, "structure": {"cell": {"a": 6.773, "b": 9.397, "c": 7.418, "beta": 113.18}, "sites": [["Sr", "4e", 0, 0.334, 0.25], ["Zn", "4e", 0, 0.6911, 0.25], ["Te", "4a", 0, 0, 0], ["O", "4e", 0, 0.0655, 0.25], ["O", "8f", 0.094, 0.1902, 0.586], ["O", "8f", 0.206, 0.4464, 0.9222]], "relaxed_in": "r²SCAN", "starting_structure": "a calculated one from the Alexandria database"}, "ground_state": {"method": "r²SCAN", "program": "our DFT code", "energy_above_hull_meV_per_atom": 5, "magnetic_order": "none"}, "notes_on_the_results": {"notes": ["The rest of the states lies in shells that aren't named, such as most elements' outer s, or in no orbital, as between the atoms. At the conduction-band bottom it is so large that the named shells are a poor description. Most metals' empty p shells aren't projected on, so their neighbours' counts and shares take in part of that weight."]}, "run_times": {"this_property": ["Our DFT code, r²SCAN single point with density of states, 2 runs (16 atoms, 100 k-points, 968-point k-mesh for the density of states): 29 to 30 s each on 16 vCPUs (AMD EPYC).", "Of these, the runs added for the analysis of the shells (methods run: r²SCAN) used 7.7 vCPU-minutes.", "Of these, the runs added for the analysis of the band edges (methods run: r²SCAN) used 8.0 vCPU-minutes.", "A calculation may also rest on runs that weren't added for it."]}}